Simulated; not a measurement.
{"formula": "Ca5As3", "space_group": "P6_3/mcm", "property": "magnetic moments under pressure", "method": {"name": "r²SCAN+rVV10, from cells of slightly less and more volume with the shape and atoms relaxed, at 0 K", "program": "dft", "known_error": "In our tests of r²SCAN on three strongly magnetic metals, the net moment's fall with pressure was within 12% of the measured one in two of them, but three times too small in YFe₂, and in 29 crystals whose d ln m/d ln V was 1 or more, another meta-GGA found no magnetic order in half, and typically differed by a factor of two in the rest."}, "notes": ["The remaining notes are on the crystal's structure and ground state.", "r²SCAN+rVV10 can give a metal moments that are too large, or that the real one lacks, and can choose the wrong order."], "caution": "Some of these results are doubtful; see the notes after them.", "structure": {"cell": {"a": 8.458, "c": 6.722}, "sites": [["Ca", "4d", "1/3", "2/3", 0], ["Ca", "6g", 0.2538, 0, 0.25], ["As", "6g", 0.6106, 0, 0.25]], "relaxed_in": "r²SCAN+rVV10", "starting_structure": "a calculated one from the Materials Project"}, "values": {"log_moment_slope_with_log_volume": -0.16, "hydrostatic_bulk_modulus_GPa": 44.3}, "ground_state": {"method": "r²SCAN+rVV10", "program": "dft", "energy_above_hull_meV_per_atom": 0, "magnetic_order": "ferromagnetic", "kind_of_order_is_decided_in_this_method": false}, "notes_on_the_results": {"notes": ["With 2% less and more volume (steps of 0.02 in ln V), and the shape and atoms relaxed, in the same magnetic order, the pressure changes by +0.92 and −0.85 GPa, which is a bulk modulus of 44.3 GPa. Each 1% of volume changes a by 0.21% and c by 0.58%.", "The integral of the spin density's size, which is 0.12 μB per atom, changes by +0.32% when squeezed and by −0.33% when stretched, so d ln m/d ln V is −0.16. The net moment changes by +0.005 and −0.005 μB per formula unit.", "Its elastic constants didn't settle whether the structure is mechanically stable, and these results are for it with its symmetry kept.", "The remaining notes are on the crystal's structure and ground state.", "The magnetic order is undecided, since a rougher run with opposed spins, which are slight within the atomic spheres, ended near or below parallel spins and wasn't followed up."]}, "run_times": {"this_property": ["r²SCAN+rVV10 relaxation in a fixed cell, 5 runs (16 atoms, 288 k-points, spin-polarised): from 31 s (1 step) to 44 s (3 steps) on 16 vCPUs (AMD EPYC), summing to 3.2 min."]}}